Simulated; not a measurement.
{"formula": "Ca3Lu4O9", "space_group": "R3", "property": "Seebeck coefficient against doping and temperature", "of": {"carriers": "electrons"}, "method": {"name": "Boltzmann equation at a constant relaxation time, on HSE06's bands with spin–orbit coupling, as our own script fitted them to its levels and r²SCAN's", "program": "The DFT code and BoltzTraP2 26.3.1", "known_error": "In our only tests with gaps over 1 eV in r²SCAN, on three oxides and TiCoSb, whose gaps reach 2.2 eV, it fell short of all 14 measured coefficients, typically by a third."}, "notes": ["BoltzTraP2 interpolated the bands from 134 k-points that symmetry leaves distinct, and misses further points near the edges by about 1 meV.", "Each mass is that of one parabolic band with as many electrons and the same conductivity or Seebeck coefficient.", "The values without an axis are for grains of all orientations side by side.", "While one sign of carrier conducts, the coefficient depends on how the relaxation time changes with energy, and not on its length. The second set of values has scattering in proportion to the density of states, which in doped crystals missed measurements by more, nearly always falling short, and sometimes had the wrong sign.", "The highest power factor is sought among the dopings of 10¹⁷ to 10²¹ per cm³ that give the coefficient the carriers' own sign, and leave the Fermi level within 0.5 eV of the gap.", "Doping only moves the Fermi level in the static crystal's bands, which is crude at 10²¹ per cm³. Phonon drag and polarons are left out, and whether the crystal can be so doped or so heated isn't calculated.", "The remaining notes are on the crystal's structure and ground state.", "The gap in r²SCAN is typically 20 to 30% too narrow, by our tests."], "caution": "Some of these results are doubtful; see the notes after them.", "values": {"net_doping_per_cm3": [1e+18, 1e+19, 1e+20, 1e+21], "seebeck_coefficient_microvolt_per_K": {"300 K": [-381, -193, -59, null], "600 K": [-472, -278, -110, null], "900 K": [-526, -330, -149, null]}, "seebeck_coefficient_with_scattering_by_density_of_states_microvolt_per_K": {"300 K": [-331, -150, -36, null], "600 K": [-422, -229, -72, null], "900 K": [-473, -278, -103, null]}, "seebeck_coefficient_by_axis_microvolt_per_K": {"a": {"300 K": [-381, -193, -59, null], "600 K": [-472, -278, -109, null], "900 K": [-526, -329, -149, null]}, "c": {"300 K": [-381, -193, -59, null], "600 K": [-473, -278, -110, null], "900 K": [-527, -331, -150, null]}}, "conductivity_over_relaxation_time_1e18_per_ohm_m_s": {"300 K": [0.066, 0.65, 6.1, null], "600 K": [0.063, 0.63, 5.9, null], "900 K": [0.06, 0.6, 5.7, null]}, "conductivity_over_relaxation_time_by_axis_1e18_per_ohm_m_s": {"a": {"300 K": [0.063, 0.63, 5.9, null], "600 K": [0.061, 0.6, 5.7, null], "900 K": [0.058, 0.58, 5.5, null]}, "c": {"300 K": [0.07, 0.69, 6.5, null], "600 K": [0.067, 0.67, 6.4, null], "900 K": [0.065, 0.64, 6.2, null]}}, "fermi_level_above_the_conduction_band_bottom_eV": {"300 K": [-0.05, 0.02, 0.18, null], "600 K": [-0.15, -0.03, 0.16, null], "900 K": [-0.28, -0.1, 0.14, null]}, "conductivity_mass_in_electron_masses": {"300 K": [0.43, 0.43, 0.46, null], "600 K": [0.45, 0.45, 0.47, null], "900 K": [0.47, 0.47, 0.49, null]}, "seebeck_mass_in_electron_masses": {"300 K": [0.42, 0.42, 0.43, null], "600 K": [0.42, 0.43, 0.43, null], "900 K": [0.43, 0.43, 0.44, null]}, "highest_power_factor_over_relaxation_time_1e10_W_per_m_K2_s": {"300 K": 2.7, "600 K": 7.3, "900 K": 13}, "doping_at_that_power_factor_per_cm3": {"300 K": 3e+19, "600 K": 7e+19, "900 K": 1e+20}, "seebeck_coefficient_at_that_power_factor_microvolt_per_K": {"300 K": -129, "600 K": -136, "900 K": -142}, "gap_of_these_bands_eV": 5.33}, "structure": {"cell": {"a": 5.705, "c": 24.493}, "sites": [["Ca", "3a", 0, 0, 0], ["Ca", "3a", 0, 0, 0.1749], ["Ca", "3a", 0, 0, 0.5614], ["Lu", "3a", 0, 0, 0.3054], ["Lu", "3a", 0, 0, 0.4308], ["Lu", "3a", 0, 0, 0.7431], ["Lu", "3a", 0, 0, 0.8702], ["O", "9b", 0.0246, 0.7167, 0.3701], ["O", "9b", 0.0585, 0.3444, 0.4793], ["O", "9b", 0.0575, 0.7159, 0.919]], "relaxed_in": "r²SCAN", "starting_structure": "a guess, made by putting other elements into another crystal's structure, and relaxing or resizing it with learned potentials"}, "ground_state": {"method": "r²SCAN", "program": "dft", "energy_above_hull_meV_per_atom": 96, "magnetic_order": "none"}, "notes_on_the_results": {"notes": ["The bands are r²SCAN's, corrected by a fit to HSE06's own levels at 47 k-points. Near the edges the fit misses a point that is left out of it by about 17 meV, on average.", "The bands have a gap of 5.33 eV, against a gap of 3.95 eV in r²SCAN with spin–orbit coupling.", "Within 0.3 eV of their bottom, the conduction bands have minima at Γ (one valley). Near the valence band's top the fit misses one of HSE06's own levels by 85 meV.", "A null Seebeck coefficient at one doping is where the Fermi level would lie over 0.5 eV beyond the gap, which wasn't calculated."]}, "run_times": {"this_property": ["r²SCAN+SOC single point with band energies, 6 runs (16 atoms, 49 k-points): from 18 s (bands at 5 k-points) to 88 s (bands at 37 k-points) on 16 vCPUs, summing to 4.4 min.", "Gaussian-process model of a hybrid's correction to the bands, 4 runs: 1 to 2 s each on 4 vCPUs (AMD EPYC), summing to 6 s.", "HSE06+SOC single point with band energies, 6 runs (16 atoms, 25 k-points, light settings): from 2.4 min (bands at 6 k-points) to 4.8 min (bands at 9 k-points) on 32 vCPUs (Intel Xeon), summing to 21 min.", "BoltzTraP2, band interpolation and Boltzmann transport (16 atoms, 40 bands, 134 irreducible k-points): 12 s on 4 vCPUs (AMD EPYC).", "BoltzTraP2, band interpolation and search for valleys (16 atoms, 40 bands, 134 irreducible k-points): 4 s on 4 vCPUs (AMD EPYC).", "Together these used 12 vCPU-hours."]}}